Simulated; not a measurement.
{"formula": "BaPdAl", "space_group": "P2_13", "property": "relaxed structure and formation energy", "method": {"name": "r²SCAN", "program": "dft", "known_error": "On alloys and other crystals with few anions or none in our tests, it missed measured formation enthalpies by 0.05 eV per atom and volumes by 1.5% on average. Its competing phases and elements may have used one too. Put on one zero, their energies agreed within 0.13 meV per atom in nine of ten, but about one magnetic run in fifty ended in another state."}, "notes": ["A learned potential took the relaxation's first steps, and DFT finished it. No distortion of lower symmetry was looked for, except any that an order of spins or orbitals brings, so the crystal may be unstable against one.", "The hull is built from a list of measured and predicted phases of these elements, in the same method. Most of those were relaxed by a learned potential and then loosely by DFT, which in a few left the potential's cell as it was.", "In our tests the cohesive energies of 22 transition metals missed by 0.4 eV per atom on average, and a compound carries its elements' errors in proportion.", "The states at the Fermi level are averaged over about 0.1 eV.", "The formation energy is relative to bcc Ba, fcc Pd (ferromagnetic in r²SCAN, unlike the real metal; the moments lower that metal by about 10 meV per Pd atom) and fcc Al."], "structure": {"cell": {"a": 6.931}, "sites": [["Ba", "4a", 0.0946, 0.0946, 0.0946], ["Pd", "4a", 0.8373, 0.8373, 0.8373], ["Al", "4a", 0.399, 0.399, 0.399]], "relaxed_in": "r²SCAN", "before_relaxation": {"source": "a guess, made by putting other elements into another crystal's structure, and relaxing or resizing it with learned potentials", "space_group": "P2_13", "cell": {"a": 6.925}, "sites": [["Ba", "4a", 0.0981, 0.0981, 0.0981], ["Pd", "4a", 0.8375, 0.8375, 0.8375], ["Al", "4a", 0.4002, 0.4002, 0.4002]]}}, "values": {"formation_energy_eV_per_atom": -0.642, "energy_above_hull_meV_per_atom": 2, "cohesive_energy_eV_per_atom": 3.89, "band_gap_eV": 0.0, "states_at_fermi_level_per_eV_per_atom": 0.64, "unenhanced_sommerfeld_coefficient_mJ_per_K2_per_mol_of_atoms": 1.52, "density_g_per_cm3": 5.4, "volume_Å3_per_atom": 27.75, "magnetic_order": "none", "dimensions_of_bonding": 3, "is_polar": false, "nearest_neighbours_Å": {"Pd–Al": 2.49, "Ba–Pd": 3.09}, "neighbours": {"Ba": "4 Pd (1 at 3.09 and 3 at 3.47 Å) and 7 Al (1 at 3.66, 3 at 3.68 and 3 at 3.76 Å)", "Pd": "3 Al at 2.49 Å and 4 Ba (1 at 3.09 and 3 at 3.47 Å)", "Al": "3 Pd at 2.49 Å and 7 Ba (1 at 3.66, 3 at 3.68 and 3 at 3.76 Å)"}, "lowest_mixture_of_other_formulas": [{"formula": "BaPd2Al3", "space_group": "Cmcm", "share_of_atoms": 0.667, "formation_energy_eV_per_atom": -0.74, "structure_is_from": "OQMD"}, {"formula": "Ba2Pd", "space_group": "R3m", "share_of_atoms": 0.333, "formation_energy_eV_per_atom": -0.452, "structure_is_from": "OQMD"}], "energy_above_that_mixture_meV_per_atom": 2}, "notes_on_the_results": {"notes": ["Only estimates put some other structures of this formula higher, so one may still be lower. They rest partly on a stored DFT result in the DFT code's r²SCAN+rVV10, shifted by a fit to the scale of the DFT code's r²SCAN, and partly on a structure that a learned potential relaxed, and DFT didn't. The nearest are in space groups P4/nmm and Pbcm, and are estimated to lie about 25 and 25 meV per atom higher.", "The relaxed crystal is itself among the listed phases, one built by analogy with a form of BaPdGa.", "No lower state came from starting with parallel spins."]}, "run_times": {"relaxation_and_ground_state": ["The learned potential PET-MAD, first guess at the structure, which DFT may not use (12 atoms): 7 s on 4 vCPUs (AMD EPYC).", "r²SCAN single point, 5 runs (12 atoms): from 12 s (5×5×5 k-mesh, light settings) to 15 s (5×5×5 k-mesh, spin-polarised, light settings) on 4 vCPUs (AMD EPYC), summing to 68 s.", "r²SCAN relaxation (12 atoms, 128 k-points, 5 steps): 12 s on 16 vCPUs (AMD EPYC).", "r²SCAN single point with band energies (12 atoms, 128 k-points, bands at 58 k-points): 15 s on 16 vCPUs (AMD EPYC).", "Together these used 12 vCPU-minutes."]}}